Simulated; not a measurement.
{"formula": "BaZrN2", "space_group": "P4/nmm", "property": "surface energy and band edges", "of": {"face": "(0 0 1)", "termination": "Ba, with N at 0.20 Å beneath it as cut"}, "method": {"name": "r²SCAN on a slab, with HSE06 for the band edges that are marked so", "program": "dft", "known_error": "In our tests on ten faces, ionisation energies were on average 0.4 eV off in HSE06 and 0.8 in r²SCAN, and up to 1.1 and 1.7 too low (MgO), and seven faces' affinities 0.3 and 0.4 eV off on average, and up to 0.9 and 1.2; the surface energy is untested."}, "notes": ["The cut breaks 11.5 Ba–N (2.75 Å) bonds per nm², for the two new faces together.", "The slab is bare and stoichiometric. A learned potential (PET-OMat) chose its cut and starting positions, from which r²SCAN relaxed it, with its middle held. A reconstruction may have been missed.", "The remaining notes are on the crystal's structure and ground state.", "The gap in r²SCAN is typically 20 to 30% too narrow, by our tests."], "caution": "The crystal's structure or ground state is in some doubt; see the notes after the results.", "values": {"surface_energy_J_per_m2": 0.6, "ionisation_energy_eV": 2.19, "electron_affinity_eV": 0.73, "ionisation_energy_hse06_eV": 2.55, "electron_affinity_hse06_eV": 0.48, "gap_at_face_eV": 1.47, "tensile_surface_stress_averaged_over_directions_N_per_m": 2.2, "outer_atoms_move_out_from_slab_middle_A": {"Ba": 0.05}}, "structure": {"origin_choice": 2, "cell": {"a": 4.17, "c": 8.404}, "sites": [["Ba", "2c", 0.25, 0.25, 0.3481], ["Zr", "2c", 0.25, 0.25, 0.9124], ["N", "2a", 0.75, 0.25, 0], ["N", "2c", 0.25, 0.25, 0.6755]], "relaxed_in": "r²SCAN", "starting_structure": "a calculated one from the Materials Project", "slab": {"atoms": 24, "thickness_A": 25.2, "surface_cell": {"a": 4.17, "b": 4.17, "gamma": 90.0}}}, "ground_state": {"method": "r²SCAN", "program": "dft", "energy_above_hull_meV_per_atom": 0, "magnetic_order": "none"}, "notes_on_the_results": {"notes": ["The remaining notes are on the crystal's structure and ground state.", "Learned potentials relaxed some other structures of this formula and put them higher, and DFT didn't calculate them, so one may still be lower."]}, "run_times": {"this_property": ["The learned potential PET-OMat, first guess at the structure, which DFT may not use (8 atoms): 11 s on 4 vCPUs (Intel Xeon).", "The learned potential PET-OMat, screening and relaxations of candidate slabs, 3 runs (at most 128 atoms): from 25 s (1 face) to 3.0 min (13 faces) on 16 vCPUs, summing to 3.9 min.", "r²SCAN relaxation in a fixed cell (16 atoms, 16 k-points, cell with vacuum, 4 steps): 11 s on 4 vCPUs (Intel Xeon Platinum 8488C).", "r²SCAN relaxation in a fixed cell, 5 runs (cell with vacuum): from 11 s (24 atoms, 16 k-points, 2 steps) to 30 s (40 atoms, 8 k-points, 7 steps) on 16 vCPUs (AMD EPYC), summing to 99 s.", "r²SCAN single point, 10 runs: from 3 s (8 atoms, 75 k-points) to 27 s (24 atoms, 15 k-points, cell with vacuum) on 4 vCPUs (AMD EPYC), summing to 2.4 min.", "r²SCAN single point, 2 runs (40 atoms, 15 k-points, cell with vacuum): 15 to 16 s each on 16 vCPUs (AMD EPYC).", "r²SCAN single point with band energies, 3 runs (cell with vacuum): from 15 s (24 atoms, 25 k-points, bands at 23 k-points) to 38 s (40 atoms, 15 k-points, bands at 26 k-points) on 16 vCPUs (AMD EPYC), summing to 89 s.", "r²SCAN single point with band energies, 2 runs (8 atoms, bands at 1 k-point): 9 s (75 k-points) and 10 s (128 k-points) on 4 vCPUs (AMD EPYC).", "HSE06 single point with band energies (8 atoms, 128 k-points, bands at 1 k-point): 13 s on 16 vCPUs (AMD EPYC).", "HSE06 single point, 3 runs (cell with vacuum): from 25 s (16 atoms, 9 k-points) to 3.7 min (24 atoms, 6 k-points) on 16 vCPUs (AMD EPYC), summing to 7.2 min.", "Together these used 4.2 vCPU-hours.", "These runs were for 3 cuts of its faces together."]}}